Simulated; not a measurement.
{"formula": "Sr5Sn2As6", "space_group": "Pbam", "property": "pair of antisites", "of": {"defect": "As and Sn on each other's sites", "charge": 0}, "method": {"name": "r²SCAN+rVV10 supercell, relaxed in a fixed cell", "program": "dft", "known_error": "It wasn't checked against measurement; in our tests larger cells changed it by up to 0.52 eV, and may change it by more where the two atoms aren't neighbours or leave their sites."}, "notes": ["Two nearby atoms of unlike elements, from among As, Sn and Sr, were exchanged in a supercell of 78 atoms that repeats every 12.5 Å, and all atoms were relaxed in the fixed cell.", "Only the neutral defect was calculated, though in a crystal with a gap a charged one may cost less.", "An element's sites are numbered in the order in which the structure lists them.", "The values leave out spin–orbit coupling."], "caution": "The crystal's structure or ground state is in some doubt; see the notes after the results.", "structure": {"cell": {"a": 12.466, "b": 14.123, "c": 4.248}, "sites": [["Sr", "2a", 0, 0, 0], ["Sr", "4g", 0.1213, 0.2417, 0], ["Sr", "4g", 0.1293, 0.5681, 0], ["Sn", "4h", 0.2143, 0.8955, 0.5], ["As", "4g", 0.1315, 0.8039, 0], ["As", "4h", 0.0768, 0.397, 0.5], ["As", "4h", 0.1702, 0.0774, 0.5]], "relaxed_in": "r²SCAN+rVV10", "starting_structure": "a measured one from the Crystallography Open Database"}, "values": {"energy_to_exchange_two_nearby_atoms_eV": 2.1}, "ground_state": {"method": "r²SCAN+rVV10", "program": "dft", "energy_above_hull_meV_per_atom": 0, "magnetic_order": "none"}, "notes_on_the_results": {"notes": ["The cheapest pair that stays exchanged is As1–Sn (2.69 Å), whose exchange takes 2.10 eV.", "The mean distance to the atoms that were nearest to each site goes from 2.69 to 2.80 Å with Sn on As1's site (1 Sn and 1 As, which end at 2.72 to 2.88 Å) and from 2.65 to 2.56 Å with As on Sn's site (1 Sn and 3 As, which end at 2.46 to 2.72 Å).", "The crystal's gap in r²SCAN+rVV10 is 0.39 eV, and the swap leaves no level deep in it, and no free electrons or holes.", "A learned potential (PET-OMat) gave DFT its first guesses, and found no other low minimum by pushing the atoms around this pair, leaving aside any in which it goes back. Also relaxed: As2–Sn (2.60 Å), 0.54 eV higher; Sn–Sr2 (3.66 Å), 0.73 eV higher; As3–Sn (2.63 Å), 0.73 eV higher; As2–Sr3 (6.89 Å) from its first guess, 1.64 eV higher; As2–Sr3 (6.89 Å) from a pushed guess, 2.10 eV higher; As3–Sr3 (6.85 Å), 2.20 eV higher; As1–Sr2 (3.22 Å), 2.54 eV higher; As3–Sr2 (3.20 Å), 2.82 eV higher; As3–Sr1 (3.19 Å), 3.57 eV higher; As2–Sr3 (3.28 Å), 3.62 eV higher. As2–Sr2 (3.10 Å), As1–Sr2 (3.20 Å), As3–Sr3 (3.28 Å) and As2–Sr3 (3.37 Å) don't count, since on relaxing one of the two atoms goes back to its own site. Further pairs were relaxed only with that potential, which puts Sn–Sr1 (3.72 Å), Sn–Sr3 (3.78 Å), As1–Sr3 (3.33 Å) and 16 more higher, though it can misrank them, but can't rule out As2–Sr3 (6.29 Å), As3–Sr3 (6.44 Å) and another As3–Sr3 (6.44 Å).", "The remaining notes are on the crystal's structure and ground state.", "In r²SCAN+rVV10, a gap as narrow as this crystal's is often half the real one, or less."]}, "run_times": {"this_property": ["The learned potential PET-OMat, relaxations of a supercell with an antisite pair, 2 runs (78 atoms, 18 defect positions): 93 s to 1.9 min each on 16 vCPUs (AMD EPYC).", "r²SCAN+rVV10 relaxation in a fixed cell, 19 runs (78 atoms, 4 k-points): from 49 s (6 steps) to 8.2 min (29 steps) on 16 vCPUs, summing to 52 min.", "r²SCAN+rVV10 single point, 32 runs (78 atoms): from 70 s (4 k-points, spin-polarised) to 6.4 min (3×3×3 k-mesh) on 16 vCPUs (Intel Xeon), summing to 70 min.", "r²SCAN+rVV10 single point (26 atoms, 12 k-points): 41 s on 4 vCPUs (Intel Xeon).", "Together these used 34 vCPU-hours.", "Its runs, timed or not, include those on the perfect crystal."]}}